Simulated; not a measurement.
{"formula": "LaCo2Ga9", "space_group": "P6/mmm", "property": "relaxed structure and formation energy", "method": {"name": "r²SCAN", "program": "dft", "known_error": "On alloys and other crystals with few anions or none in our tests, it missed measured formation enthalpies by 0.05 eV per atom and volumes by 1.5% on average. Its competing phases and elements may have used any of our builds. Put on one zero, their energies agreed within 0.13 meV per atom in nine of ten, but about one magnetic run in fifty ended in another state."}, "notes": ["A learned potential took the relaxation's first steps, and DFT finished it. No distortion of lower symmetry was looked for, except any that an order of spins or orbitals brings, so the crystal may be unstable against one.", "The hull is built from a list of measured and predicted phases of these elements, in the same method. Most of those were relaxed by a learned potential and then loosely by DFT, which in a few left the potential's cell as it was.", "In our tests the cohesive energies of 22 transition metals missed by 0.4 eV per atom on average, and a compound carries its elements' errors in proportion.", "The states at the Fermi level are averaged over about 0.1 eV.", "A label such as Ga1 counts that element's sites, in the structure's order.", "The formation energy is relative to double hcp La, ferromagnetic fcc Co (lower in r²SCAN than its usual form) and α-Ga.", "Our list of phases has no other structure of this formula, so none was compared.", "r²SCAN puts the magnetic metals Cr, Fe and Co too low in energy beside many of their compounds, so one that has been made can seem unstable, most of all where that element is among its competing phases. In our tests, the formation energies of CoSb, Co₂P, Zr₂Co, HfCo₂, FeGe, FeSi and Cr₃Si lay about 0.1 to 0.2 eV per atom above measured ones, but those of Pt's alloys with Cr or Fe (CrPt₃, FePt, FePt₃ and Fe₃Pt) lay about as far below."], "structure": {"cell": {"a": 7.781, "c": 3.858}, "sites": [["La", "1a", 0, 0, 0], ["Co", "2c", "1/3", "2/3", 0], ["Ga", "3f", 0.5, 0, 0], ["Ga", "6m", 0.2083, 0.4166, 0.5]], "relaxed_in": "r²SCAN", "before_relaxation": {"source": "a calculated one from the Alexandria database", "space_group": "P6/mmm", "cell": {"a": 7.89, "c": 3.872}, "sites": [["La", "1a", 0, 0, 0], ["Co", "2c", "1/3", "2/3", 0], ["Ga", "3f", 0.5, 0, 0], ["Ga", "6m", 0.207, 0.414, 0.5]]}}, "values": {"formation_energy_eV_per_atom": -0.316, "energy_above_hull_meV_per_atom": 41, "cohesive_energy_eV_per_atom": 3.56, "band_gap_eV": 0.0, "states_at_fermi_level_per_eV_per_atom": 0.29, "unenhanced_sommerfeld_coefficient_mJ_per_K2_per_mol_of_atoms": 0.69, "density_g_per_cm3": 7.26, "volume_Å3_per_atom": 16.86, "magnetic_order": "none", "dimensions_of_bonding": 3, "is_polar": false, "nearest_neighbours_Å": {"Co–Ga": 2.25, "La–Ga": 3.41}, "neighbours": {"La": "12 Ga at 3.41 Å and 2 La at 3.86 Å", "Co": "9 Ga (3 at 2.25 and 6 at 2.56 Å)", "Ga1": "2 Co at 2.25 Å (180° apart) and 8 Ga at 2.80 Å", "Ga2": "2 Co at 2.56 Å, 8 Ga (4 at 2.80, 2 at 2.81 and 2 at 2.92 Å) and 2 La at 3.41 Å"}, "shortest_distances_of_other_pairs_Å": {"Co–Co": 3.86}, "lowest_mixture_of_other_formulas": [{"formula": "La2CoGa10", "space_group": "I4/mmm", "share_of_atoms": 0.542, "formation_energy_eV_per_atom": -0.498, "structure_is_by_analogy": true}, {"formula": "CoGa3", "space_group": "P4_2/mnm", "share_of_atoms": 0.333, "formation_energy_eV_per_atom": -0.187, "structure_is_from": "the Materials Project"}, {"formula": "CoGa2", "space_group": "P4/mmm", "share_of_atoms": 0.125, "formation_energy_eV_per_atom": -0.204, "structure_is_by_analogy": true}], "energy_above_that_mixture_meV_per_atom": 41}, "notes_on_the_results": {"notes": ["The relaxed crystal is itself among the listed phases, one from Alexandria.", "Weak moments appear on a coarse mesh of k-points, but not on the finest.", "It has no gap, as the valence and conduction bands overlap, by at least 0.45 eV."]}, "run_times": {"relaxation_and_ground_state": ["The learned potential PET-OMat, first guess at the structure, which DFT may not use (12 atoms): 7 s on 4 vCPUs (AMD EPYC).", "r²SCAN single point, 14 runs: from 9 s (12 atoms, 225 k-points, light settings) to 3.4 min (12 atoms, 225 k-points, spin-polarised, light settings) on 4 vCPUs, summing to 11 min.", "r²SCAN relaxation (12 atoms, 250 k-points, spin-polarised, 5 steps): 78 s on 4 vCPUs (Intel Xeon Platinum 8488C).", "r²SCAN single point with band energies, 4 runs (12 atoms, 250 k-points): from 9 s (bands at 14 k-points) to 70 s (bands at 316 k-points) on 4 vCPUs, summing to 2.5 min.", "Together these used 59 vCPU-minutes."]}}